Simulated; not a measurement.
{"formula": "Ni6RhIr", "space_group": "P-6m2", "property": "electric field gradients and quadrupole couplings", "method": {"name": "r²SCAN", "program": "our DFT code", "known_error": "These runs use our DFT code's usual PAW data, as the ground state did."}, "notes": ["The gradients are for atoms at rest. Vzz is the tensor's principal value of largest size. A coupling is the size of eQVzz/h, for the isotope's tabulated quadrupole moment Q (Stone, IAEA, INDC(NDS)-0833, 2021). A site's number counts its element's sites in the structure's order.", "Spin–orbit coupling is left out, which can move the gradients at and beside Ir. In our tests it moved some heavy elements' by next to nothing, and Bi's in Bi₂Se₃ by over half.", "The gradients are those of the magnetic state, whose order, uneven filling of the orbitals or slight distortion can give a site a gradient or an asymmetry that the structure's symmetry forbids. Where it makes a site's atoms differ, the largest is given. An NQR line leaves out the hyperfine field of that order, which would split it.", "The remaining notes are on the crystal's structure and ground state.", "The magnetic orders were compared without spin–orbit coupling, which is strong on Rh and Ir, and can change which is lowest.", "r²SCAN can give a metal moments that are too large, or that the real one lacks, and can choose the wrong order."], "caution": "Some of these results are doubtful; see the notes after them.", "structure": {"cell": {"a": 5.084, "c": 4.133}, "sites": [["Ni", "3j", 0.5022, 0.4978, 0], ["Ni", "3k", 0.8303, 0.1697, 0.5], ["Rh", "1a", 0, 0, 0], ["Ir", "1d", "1/3", "2/3", 0.5]], "relaxed_in": "r²SCAN", "starting_structure": "a calculated one from the Alexandria database"}, "values": {"sites": {"Ni1": {"Vzz_1e21_V_per_m2": 1.69, "asymmetry": 0.02, "isotope": "61Ni", "quadrupole_coupling_size_MHz": 6.63, "highest_NQR_line_MHz": 3.32}, "Ni2": {"Vzz_1e21_V_per_m2": 2.0, "asymmetry": 0.62, "isotope": "61Ni", "quadrupole_coupling_size_MHz": 7.84, "highest_NQR_line_MHz": 4.16}, "Rh": {"Vzz_1e21_V_per_m2": 0.9, "asymmetry": 0.0}, "Ir": {"Vzz_1e21_V_per_m2": 1.23, "asymmetry": 0.0, "Vzz_axis": "along c", "isotope": "191Ir", "quadrupole_coupling_size_MHz": 24.3, "highest_NQR_line_MHz": 12.1}}}, "ground_state": {"method": "r²SCAN", "program": "our DFT code", "energy_above_hull_meV_per_atom": 35, "magnetic_order": "ferromagnetic"}, "notes_on_the_results": {"notes": ["By Löwdin's projections in our DFT code, Ir's d orbitals hold 8.11 electrons, and dxy + dx²−y² − (dxz + dyz)/2 − dz² is 0.00, with z along the axis of Vzz. These counts move charge from anions to cations, so they compare only between sites with like neighbours, and to about 0.03 electron. A positive imbalance makes Vzz more positive, but uneven p orbitals, which aren't counted, often outweigh it.", "The gradient at Ir is less sure than the known error says.", "The gradient at Ni1 and Ni2 is less sure than the known error says. In our repeats of gradients over 0.3 × 10²¹ V/m² that passed our other checks, our DFT code's and VASP's sizes differed by over a quarter at 17 of 48 sites of Ni, against 4% of the sites of most other elements.", "At Ni1, Ni2 and Rh, a coarser mesh of k-points may change the gradient by up to a quarter, or by 0.04 × 10²¹ V/m² where it is small."]}, "run_times": {"this_property": ["Our DFT code, r²SCAN single point with electric field gradients (8 atoms, 5,120 k-points, spin-polarised): 2.3 min on 16 vCPUs (Intel Xeon).", "Our DFT code, r²SCAN single point with electric field gradients on a coarser k-mesh as a check (8 atoms, 2,704 k-points, spin-polarised): 6.8 min on 4 vCPUs (Intel Xeon).", "Our DFT code, r²SCAN single point (8 atoms, 1,200 k-points, spin-polarised): 3.7 min on 4 vCPUs (Intel Xeon).", "Together these used 79 vCPU-minutes."]}}